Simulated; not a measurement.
{"formula": "AgCd2GaSe4", "space_group": "Pm", "property": "Seebeck coefficient against doping and temperature", "of": {"carriers": "holes"}, "method": {"name": "Boltzmann equation at a constant relaxation time, on r²SCAN's bands with spin–orbit coupling and without rVV10", "program": "The DFT code and BoltzTraP2 26.3.1", "known_error": "In our tests on six undoped semimetals at 300 K, it had the wrong sign in four, and missed the measured coefficients by 9 to 177 μV/K. In later tests with the DFT code on ScAs and WSi₂, whose bands overlap by over 1 eV, it had the right signs, and missed their small coefficients by up to 7 μV/K. In our tests on 18 doped crystals with gaps under 1 eV in r²SCAN, it missed 76 measured coefficients by 24 μV/K in the median, and nine in ten by under 100."}, "notes": ["BoltzTraP2 interpolated the bands from 554 k-points that symmetry leaves distinct, and misses further points near the edges by about 1 meV.", "Each mass is that of one parabolic band with as many holes and the same conductivity or Seebeck coefficient. Those are of the holes alone, and count the undoped crystal's own among them.", "The values without an axis are for grains of all orientations side by side. In so low a symmetry the axes are the conductivity's principal ones, which are found anew at each doping and temperature.", "While one sign of carrier conducts, the coefficient depends on how the relaxation time changes with energy, and not on its length. The second set of values has scattering in proportion to the density of states, which in doped crystals missed measurements by more, nearly always falling short, and sometimes had the wrong sign.", "Doping only moves the Fermi level in the static crystal's bands, which is crude at 10²¹ per cm³. Phonon drag and polarons are left out, and whether the crystal can be so doped or so heated isn't calculated.", "The remaining notes are on the crystal's structure and ground state.", "r²SCAN+rVV10 puts Cu's and Ag's filled d levels too high, so such a compound's gap is typically 0.6 to 1.1 eV too narrow, and can close."], "caution": "Some of these results are doubtful; see the notes after them.", "values": {"net_doping_per_cm3": [1e+18, 1e+19, 1e+20, 1e+21], "seebeck_coefficient_microvolt_per_K": {"300 K": [16, 37, 121, 28], "600 K": [-2, 6, 69, 52], "900 K": [-13, -9, 30, 66]}, "seebeck_coefficient_with_scattering_by_density_of_states_microvolt_per_K": {"300 K": [-123, -110, 18, 30], "600 K": [-110, -110, -87, 53], "900 K": [-86, -87, -83, 47]}, "seebeck_coefficient_by_axis_microvolt_per_K": {"best conducting": {"300 K": [54, 75, 143, 35], "600 K": [40, 49, 110, 63], "900 K": [22, 27, 72, 78]}, "second": {"300 K": [-40, -22, 82, 2], "600 K": [-74, -70, -24, 7], "900 K": [-86, -85, -68, 11]}, "third": {"300 K": [-21, -1, 87, -2], "600 K": [-40, -35, 13, 2], "900 K": [-40, -39, -20, 4]}}, "conductivity_over_relaxation_time_1e18_per_ohm_m_s": {"300 K": [3.4, 3.4, 5.8, 32], "600 K": [7.8, 7.8, 8.5, 31], "900 K": [12, 12, 12, 29]}, "conductivity_over_relaxation_time_by_axis_1e18_per_ohm_m_s": {"best conducting": {"300 K": [5.6, 5.8, 11, 78], "600 K": [13, 14, 16, 75], "900 K": [22, 22, 23, 72]}, "second": {"300 K": [2.4, 2.4, 3.2, 9.9], "600 K": [5.4, 5.3, 4.7, 8.8], "900 K": [8.1, 7.9, 6.9, 7.9]}, "third": {"300 K": [2.1, 2.1, 3.1, 8.4], "600 K": [4.6, 4.6, 4.4, 7.5], "900 K": [6.3, 6.2, 5.9, 6.9]}}, "undoped_seebeck_coefficient_microvolt_per_K": {"300 K": 13, "600 K": -3, "900 K": -14}, "undoped_seebeck_coefficient_with_scattering_by_density_of_states_microvolt_per_K": {"300 K": -124, "600 K": -110, "900 K": -86}, "undoped_seebeck_coefficient_by_axis_microvolt_per_K": {"best conducting": {"300 K": 51, "600 K": 39, "900 K": 21}, "second": {"300 K": -43, "600 K": -75, "900 K": -87}, "third": {"300 K": -23, "600 K": -40, "900 K": -41}}, "undoped_conductivity_over_relaxation_time_1e18_per_ohm_m_s": {"300 K": 3.4, "600 K": 7.9, "900 K": 12}, "undoped_conductivity_over_relaxation_time_by_axis_1e18_per_ohm_m_s": {"best conducting": {"300 K": 5.6, "600 K": 13, "900 K": 22}, "second": {"300 K": 2.4, "600 K": 5.4, "900 K": 8.1}, "third": {"300 K": 2.1, "600 K": 4.6, "900 K": 6.3}}, "undoped_carriers_of_each_sign_per_cm3": {"300 K": 3e+19, "600 K": 7.3e+19, "900 K": 1.2e+20}, "fermi_level_below_the_valence_band_top_eV": {"300 K": [-0.01, 0.0, 0.04, 0.21], "600 K": [-0.03, -0.03, 0.01, 0.21], "900 K": [-0.06, -0.05, -0.02, 0.2]}, "conductivity_mass_in_electron_masses": {"300 K": [0.51, 0.52, 0.56, 0.88], "600 K": [0.66, 0.66, 0.68, 0.93], "900 K": [0.77, 0.77, 0.79, 0.99]}, "seebeck_mass_in_electron_masses": {"300 K": [1.5, 1.5, 1.5, 0.94], "600 K": [1.4, 1.4, 1.3, 0.91], "900 K": [1.2, 1.2, 1.2, 0.86]}, "highest_power_factor_over_relaxation_time_1e10_W_per_m_K2_s": {"300 K": 11, "600 K": 16, "900 K": 16}, "doping_at_that_power_factor_per_cm3": {"300 K": 2e+20, "600 K": 4e+20, "900 K": 6e+20}, "seebeck_coefficient_at_that_power_factor_microvolt_per_K": {"300 K": 105, "600 K": 97, "900 K": 86}, "with_a_coefficient_of_at_least_100_microvolt_per_K": {"highest_power_factor_over_relaxation_time_1e10_W_per_m_K2_s": {"600 K": 16}, "doping_at_that_power_factor_per_cm3": {"600 K": 4e+20}, "seebeck_coefficient_at_that_power_factor_microvolt_per_K": {"600 K": 101}}, "gap_of_these_bands_eV": 0.01}, "structure": {"cell": {"a": 6.955, "b": 4.15, "c": 7.418, "beta": 90.74}, "sites": [["Ag", "1a", 0, 0, 0], ["Cd", "1b", 0.0236, 0.5, 0.4978], ["Cd", "1b", 0.4805, 0.5, 0.8529], ["Ga", "1a", 0.4998, 0, 0.3322], ["Se", "1a", 0.1573, 0, 0.3217], ["Se", "1a", 0.6291, 0, 0.0341], ["Se", "1b", 0.1146, 0.5, 0.8296], ["Se", "1b", 0.6249, 0.5, 0.4947]], "relaxed_in": "r²SCAN+rVV10", "starting_structure": "a calculated one from the Materials Project"}, "ground_state": {"method": "r²SCAN+rVV10", "program": "dft", "energy_above_hull_meV_per_atom": 80, "magnetic_order": "none"}, "notes_on_the_results": {"notes": ["The undoped crystal's own electrons and holes change the coefficient by 10 μV/K or more up to 10²⁰ per cm³ at 300 K, up to 10²⁰ at 600 K and up to 10²⁰ at 900 K, and the second set's often at heavier doping and lower temperature too. Those values, of which some even have their sign reversed, hang on the gap, and on giving electrons and holes the same relaxation time. r²SCAN usually makes a gap too narrow. HSE06 gives these bands a gap of 0.02 eV.", "The bands have a gap of 0.01 eV, against a gap or overlap of under 0.05 eV without spin–orbit coupling. A narrow gap or an overlap can change much with the method, and these results with it.", "Within 0.3 eV of their top, the valence bands have maxima at a point near k = (0.18, 0, 0.02) (one valley, in one spin–orbit branch) and at a point near k = (0.05, 0, 0.21) (one valley, in one spin–orbit branch, 0.01 eV lower). Here k is in the reciprocal axes of the conventional cell. Valleys with a barrier of under 15 meV between them count as one. Where the coupling parts the spins, a valley that is named for a point may lie beside it.", "If the real crystal has a gap, even HSE06 may leave it too narrow or closed, since the structure was relaxed without one, which can move the bonds that set it.", "The undoped values hang on the gap, and the coefficient above all on the assumption that electrons and holes have the same relaxation time. At 300 K the two sets disagree even in its sign, so the bands alone don't settle it.", "The highest power factor is sought among the dopings of 10¹⁷ to 10²¹ per cm³ that give the coefficient the carriers' own sign, and leave the Fermi level within 0.5 eV of the gap. At 600 and 900 K its coefficient is under 100 μV/K in size, so the carriers' own conduction of heat would leave a poor thermoelectric.", "The remaining notes are on the crystal's structure and ground state.", "Another structure of this formula, one from Alexandria in space group I-42m, lies 78 meV per atom below the crystal."]}, "run_times": {"this_property": ["r²SCAN single point (8 atoms, 48 k-points): 18 s on 4 vCPUs (Intel Xeon).", "r²SCAN single point (8 atoms, 400 k-points): 14 s on 16 vCPUs (Intel Xeon).", "r²SCAN single point with band energies (8 atoms, 216 k-points, bands at 304 k-points): 35 s on 16 vCPUs (Intel Xeon).", "r²SCAN single point with band energies, 2 runs (8 atoms, 216 k-points): 44 s (bands at 33 k-points) and 51 s (bands at 44 k-points) on 4 vCPUs (Intel Xeon).", "r²SCAN+SOC single point with band energies, 4 runs (8 atoms, 224 k-points): from 92 s (bands at 59 k-points) to 3.7 min (bands at 260 k-points) on 16 vCPUs (Intel Xeon), summing to 8.6 min.", "BoltzTraP2, band interpolation and Boltzmann transport (8 atoms, 8 bands, 554 irreducible k-points): 28 s on 4 vCPUs (AMD EPYC).", "BoltzTraP2, band interpolation and search for valleys (8 atoms, 8 bands, 554 irreducible k-points): 24 s on 4 vCPUs (AMD EPYC).", "Together these used 2.7 vCPU-hours."]}}